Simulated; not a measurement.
{"formula": "Mn(SeO4)2", "space_group": "C2/m", "property": "magnetic ordering temperature, exchange couplings and magnons", "method": {"name": "r²SCAN+rVV10 fit to collinear orders' energies, with a classical Monte Carlo", "program": "The DFT code and UppASD 6.0.2", "known_error": "On insulators in our tests, it came within a quarter of the measured ordering temperature for 8 of 17, and was mostly too high."}, "notes": ["The couplings are from the energies of collinear orders, with the relaxed crystal held. 10 runs were made, in cells of up to 22 atoms. The k-meshes have 30 to 36 points.", "They are fitted to E = −Σ J e·e over pairs of unit vectors, so a positive J favours parallel spins. There are 5 couplings, out to 8.3 Å, which take in those of longer bonds. The fit has no separate term for one bond within that reach, at 7.92 Å, so its coupling is either missing or taken in by others. They have as many terms as there are energies, so nothing tests the fit.", "The magnons are from linear spin-wave theory without anisotropy.", "The Curie–Weiss temperature is much rougher than an ordering temperature, and can have the wrong sign where couplings compete.", "A coupling's neighbours are the number of such pairs that an atom of its first site has, on average.", "With the same couplings, quantum spins S would have mean-field and Curie–Weiss temperatures (S + 1)/S times as large as these classical ones.", "For Cr, Mn, Fe and Ni, r²SCAN's couplings are about 1.2 to 2.2 times too strong (judging by Alaei et al., arXiv:2504.15764). Classical spins order too low, which partly hides that in the temperature.", "The remaining notes are on the crystal's structure and ground state.", "Without a U, the gap in r²SCAN+rVV10 of a compound with moments on an open d shell can be several times too narrow.", "r²SCAN+rVV10 can choose the wrong magnetic order, or give one to a crystal that really has none."], "caution": "Some of these results are doubtful; see the notes after them.", "structure": {"cell": {"a": 9.315, "b": 6.88, "c": 4.669, "beta": 99.77}, "sites": [["Mn", "2a", 0, 0, 0], ["Se", "4i", 0.2017, 0, 0.6599], ["O", "4i", 0.1675, 0, 0.2967], ["O", "4i", 0.373, 0, 0.7568], ["O", "8j", 0.1035, 0.1778, 0.7924]], "relaxed_in": "r²SCAN+rVV10", "starting_structure": "a calculated one from the Alexandria database"}, "values": {"neel_temperature_K": null, "mean_field_temperature_K": 31, "curie_weiss_temperature_K": -31, "model_keeps_the_order": true, "magnon_bandwidth_meV": 5.4, "fastest_magnon_speed_km_per_s": 3.8, "slowest_magnon_speed_km_per_s": 0.45, "mean_spins_with_what_they_induce_μB": {"Mn": 3.0}, "chief_couplings": [{"pair": "Mn–Mn", "distance_Å": 4.67, "neighbours": 2, "spins": "opposed", "J_meV": -3.92}, {"pair": "Mn–Mn", "distance_Å": 5.79, "neighbours": 4, "spins": "opposed", "J_meV": -0.06}, {"pair": "Mn–Mn", "distance_Å": 6.88, "neighbours": 2, "spins": "parallel", "J_meV": -0.01}, {"pair": "Mn–Mn", "distance_Å": 6.92, "neighbours": 4, "spins": "parallel", "J_meV": 0.0}, {"pair": "Mn–Mn", "distance_Å": 8.31, "neighbours": 4, "spins": "opposed", "J_meV": 0.0}]}, "ground_state": {"method": "r²SCAN+rVV10", "program": "dft", "energy_above_hull_meV_per_atom": 172, "magnetic_order": "antiferromagnetic"}, "notes_on_the_results": {"notes": ["All of one atom's couplings add up to: Mn +8.07 meV. In such a sum each counts as positive where it favours this order. In the model, parallel spins lie 8.1 meV per spin above this order, with the structure held.", "In the model this order is stable against every small turn, so no spiral, canting or other order lies lower.", "In a classical Monte Carlo (UppASD) it orders at 7.3 K, against 31 K in mean field. Its couplings of over a twentieth of the strongest join the spins only into chains. The Monte Carlo's figure then rests on what little holds the order together, and on the shape of the sample that was simulated, so it isn't given as a value. Whether and where the real crystal orders would also depend on quantum fluctuations and on the anisotropy, which is left out.", "The remaining notes are on the crystal's structure and ground state.", "The crystal's relaxation moved far from the starting structure."]}, "run_times": {"this_property": ["r²SCAN+rVV10 single point, 10 runs (22 atoms, spin-polarised): from 6 s (30 k-points) to 9 s (32 k-points) on 16 vCPUs (AMD EPYC), summing to 76 s.", "UppASD, classical Heisenberg Monte Carlo temperature scan with the model's ground state and spin waves (2 spins and 16 couplings per cell, supercells of some thousands of spins): 45 s on 16 vCPUs (AMD EPYC).", "Together these used 32 vCPU-minutes."]}}